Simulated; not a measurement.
{"formula": "Ni2SnGe", "space_group": "Pbcm", "property": "Bader charges", "method": {"name": "r²SCAN, with Bader's analysis of the density", "program": "our DFT code", "known_error": "In our tests on over 100 crystals, our DFT code's and VASP's mean charges of an element differed by 0.01 e in the median, and by about 0.3 e at most, in perchlorates, where our DFT code's match a calculation with all the electrons."}, "notes": ["Sites are numbered by element in the order of the structure's list, and are given only where an element's atoms differ by 0.05 e or more.", "A Bader charge is not an oxidation state: in a salt it's usually smaller, and in an alloy it also counts how the atoms share the space.", "Our own script averages the atoms' charges, and gives any maximum of the density on a bond between two like atoms of a non-metal or metalloid to those atoms.", "Electrons between the atoms, as in an electride, count as an atom's unless the density has a maximum there.", "The values leave out spin–orbit coupling."], "structure": {"cell": {"a": 7.145, "b": 6.77, "c": 5.025}, "sites": [["Ni", "4c", 0.0915, 0.25, 0], ["Ni", "4c", 0.6591, 0.25, 0], ["Sn", "4d", 0.3754, 0.086, 0.25], ["Ge", "4d", 0.1253, 0.5534, 0.25]], "relaxed_in": "r²SCAN", "starting_structure": "a calculated one from the Alexandria database"}, "values": {"mean_charges_e": {"Ni": -0.3, "Sn": 0.47, "Ge": 0.12}, "charges_of_unlike_sites_e": {"Ni1": -0.26, "Ni2": -0.34}, "mean_basin_volumes_Å3": {"Ni": 13.0, "Sn": 19.2, "Ge": 15.6}}, "ground_state": {"method": "r²SCAN", "program": "our DFT code", "energy_above_hull_meV_per_atom": 16, "magnetic_order": "none"}, "notes_on_the_results": {"notes": ["The remaining notes are on the crystal's structure and ground state.", "The crystal's relaxation began in space group P2_1/c with 16 atoms in the primitive cell, and ended within 0.03 Å of the higher symmetry of space group Pbcm."]}, "run_times": {"this_property": ["Our DFT code, r²SCAN single point with Bader charges (16 atoms, 350 k-points): 28 s on 16 vCPUs (AMD EPYC)."]}}